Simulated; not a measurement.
{"formula": "CoBr2", "space_group": "P-3m1", "property": "surface energy and band edges", "of": {"face": "(1 0 -1 0)", "termination": "Br, with Co at 1.08 Å beneath it as cut"}, "method": {"name": "r²SCAN+U+rVV10 (U = 2.3 eV on Co) on a slab, with HSE06 for the band edges that are marked so", "program": "dft", "known_error": "Magnets with a gap are untested, and on ten faces of other crystals ionisation energies were on average 0.8 eV too low in r²SCAN and 0.4 eV off in HSE06, and up to 1.7 and 1.1 too low. No slab in those tests had a U."}, "notes": ["The slab was started in the crystal's magnetic order, and no other was tried at the face.", "The band edges are the crystal's own, and leave out the face's states in the gap.", "Layers, chains or molecules can stay where the learned potential left them, with forces under the limit, so the outer atoms' moves are unsure.", "The moments are sizes, for each element's outermost atoms, however deep those lie. Each is within a sphere whose radius is about 0.4 of its atom's shortest bond, so a change in that bond at the face changes the value by that alone.", "The cut breaks 8.8 Co–Br (2.60 Å) bonds per nm², for the two new faces together.", "In the slab's middle, the orbitals that have a U started from the crystal's own filling. Near its faces they went on from a thinner slab's, which had started from that too. The free atoms were slightly shaken. The outer ions' other fillings weren't searched, and one may lie lower.", "The slab is bare and stoichiometric. A learned potential (PET-OMat) chose its cut and starting positions, from which r²SCAN+U+rVV10 relaxed it, with its middle held. A reconstruction may have been missed.", "The remaining notes are on the crystal's structure and ground state.", "In our tests on five chlorides and bromides, the gap in r²SCAN with a U was up to 1.5 eV too narrow.", "r²SCAN+U+rVV10 can choose the wrong magnetic order, or give one to a crystal that really has none."], "caution": "Some of these results are doubtful; see the notes after them.", "values": {"surface_energy_J_per_m2": 0.35, "ionisation_energy_eV": 7.36, "electron_affinity_eV": 4.7, "ionisation_energy_hse06_eV": 7.8, "electron_affinity_hse06_eV": 4.26, "gap_at_face_eV": 2.35, "filled_surface_states_above_valence_top_eV": 0.31, "tensile_surface_stress_averaged_over_directions_N_per_m": 0.6, "outer_atoms_move_out_from_slab_middle_A": {"Br": 0.21}, "moment_within_spheres_of_topmost_atoms_μB": {"Co": 2.64}, "their_moment_within_spheres_in_the_crystal_μB": {"Co": 2.66}}, "structure": {"cell": {"a": 3.745, "c": 6.101}, "sites": [["Co", "1a", 0, 0, 0], ["Br", "2d", "1/3", "2/3", 0.2356]], "relaxed_in": "r²SCAN+U+rVV10 (U = 2.3 eV on Co)", "starting_structure": "a calculated one from the Materials Project", "slab": {"atoms": 36, "thickness_A": 19.5, "surface_cell": {"a": 3.74, "b": 12.2, "gamma": 90.0}}}, "ground_state": {"method": "r²SCAN+U+rVV10", "program": "dft", "energy_above_hull_meV_per_atom": 0, "magnetic_order": "antiferromagnetic"}, "notes_on_the_results": {"notes": ["In HSE06 the crystal and the slab may have their open shells in different states, so its band edges are less sure."]}, "run_times": {"this_property": ["The learned potential PET-OMat, first guess at the structure, which DFT may not use (6 atoms): 12 s on 4 vCPUs (AMD EPYC).", "The learned potential PET-OMat, screening and relaxations of candidate slabs, 3 runs (at most 96 atoms): from 32 s (1 face) to 2.4 min (12 faces) on 16 vCPUs (AMD EPYC), summing to 3.8 min.", "r²SCAN+U+rVV10 relaxation in a fixed cell, 12 runs (spin-polarised): from 11 s (6 atoms, 25 k-points, cell with vacuum, 4 steps) to 6.0 min (48 atoms, 6 k-points, cell with vacuum, 5 steps) on 16 vCPUs (AMD EPYC), summing to 18 min.", "r²SCAN+U+rVV10 single point, 5 runs (6 atoms, spin-polarised): from 7 s (72 k-points) to 18 s (36 k-points, cell with vacuum) on 4 vCPUs (AMD EPYC), summing to 62 s.", "r²SCAN+U+rVV10 single point, 11 runs (spin-polarised): from 7 s (12 atoms, 54 k-points) to 2.1 min (72 atoms, 6 k-points, cell with vacuum) on 16 vCPUs (AMD EPYC), summing to 7.5 min.", "r²SCAN+U+rVV10 single point with band energies, 4 runs (spin-polarised, cell with vacuum): from 26 s (12 atoms, 36 k-points, bands at 56 k-points) to 5.9 min (72 atoms, 6 k-points, bands at 17 k-points) on 16 vCPUs (AMD EPYC), summing to 12 min.", "r²SCAN+U+rVV10 single point with band energies (6 atoms, 72 k-points, bands at 1 k-point, spin-polarised): 8 s on 4 vCPUs (AMD EPYC).", "HSE06 single point with band energies (6 atoms, 72 k-points, bands at 1 k-point, spin-polarised): 12 s on 16 vCPUs (AMD EPYC).", "HSE06 single point, 3 runs (spin-polarised, cell with vacuum): from 2.2 min (6 atoms, 16 k-points) to 19 min (24 atoms, 4 k-points) on 16 vCPUs (AMD EPYC), summing to 40 min.", "HSE06 single point, with its SCF unconverged, 2 runs (48 atoms, 2 k-points, spin-polarised, cell with vacuum): 12 to 16 min each on 16 vCPUs (AMD EPYC).", "Together these used 29 vCPU-hours.", "These runs were for 4 cuts of its faces together."]}}